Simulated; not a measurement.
{"formula": "K2Ga2Se3", "space_group": "C2/m", "property": "Bader charges", "method": {"name": "r²SCAN+rVV10, with Bader's analysis of the density", "program": "our DFT code", "known_error": "In our tests on over 100 crystals, our DFT code's and VASP's mean charges of an element differed by 0.01 e in the median, and by about 0.3 e at most, in perchlorates, where our DFT code's match a calculation with all the electrons."}, "notes": ["A Bader charge is not an oxidation state: in a salt it's usually smaller, and in an alloy it also counts how the atoms share the space.", "Our own script averages the atoms' charges, and gives any maximum of the density on a bond between two like atoms of a non-metal or metalloid to those atoms.", "The remaining notes are on the crystal's structure and ground state.", "The gap in r²SCAN+rVV10 is typically 20 to 30% too narrow, by our tests."], "values": {"mean_charges_e": {"K": 0.8, "Ga": 0.75, "Se": -1.03}, "mean_basin_volumes_Å3": {"K": 21.4, "Ga": 17.9, "Se": 37.9}}, "structure": {"cell": {"a": 7.063, "b": 12.217, "c": 9.221, "beta": 104.64}, "sites": [["K", "2a", 0, 0, 0], ["K", "2d", 0, 0.5, 0.5], ["K", "4g", 0, 0.345, 0], ["Ga", "8j", 0.0446, 0.1683, 0.636], ["Se", "4i", 0.2242, 0, 0.7409], ["Se", "8j", 0.2379, 0.1784, 0.2511]], "relaxed_in": "r²SCAN+rVV10", "starting_structure": "a calculated one from the Open Quantum Materials Database"}, "ground_state": {"method": "r²SCAN+rVV10", "program": "our DFT code", "energy_above_hull_meV_per_atom": 0, "magnetic_order": "none"}, "run_times": {"this_property": ["Our DFT code, r²SCAN+rVV10 single point with Bader charges (14 atoms, 96 k-points): 13 s on 16 vCPUs (AMD EPYC)."]}}